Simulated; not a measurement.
{"formula": "Sr2MgPd3Al4", "space_group": "P-4m2", "property": "optical response and colour of a metal", "method": {"name": "r²SCAN", "program": "dft", "known_error": "In our tests on 21 metals, its reflectance near 633 nm missed the measured one by 4 percentage points in the median, but by 19 to 28 in copper, TiN and AuAl₂, and in an earlier test by 38 in VN."}, "notes": ["The spectrum is that of independent particles, without local fields or spin–orbit coupling. The free electrons' damping isn't calculated, but taken as 0.1 eV. The transitions between bands are smeared by 0.1 eV, and their lifetimes, which would smooth peaks and dips, are left out.", "A reflectance is a flat surface's at normal incidence, and the colour is that of its mirror reflection in daylight. They and ε are means over polarisations. The film is free-standing and has that mean ε, and the sunlight is AM1.5G. The sphere is far smaller than the wavelength, and a value for a range is a mean over photon energy. The dip is the lowest clear local minimum from 390 to 750 nm, and its place is only rough.", "The lowest plasmon is taken as the first energy at which ε₁ rises through zero with an ε₂ under 2, or under 5 if that zero is sharp. The strongest peak of energy loss can lie far higher. Over 8 eV ε₁ often grazes zero, so the plasmon can be many eV wide, and another zero could have counted. Its energy hasn't been tested against measurement."], "structure": {"cell": {"a": 4.321, "c": 11.241}, "sites": [["Sr", "2g", 0, 0.5, 0.2595], ["Mg", "1a", 0, 0, 0], ["Pd", "1b", 0.5, 0.5, 0], ["Pd", "2g", 0, 0.5, 0.6222], ["Al", "1c", 0.5, 0.5, 0.5], ["Al", "1d", 0, 0, 0.5], ["Al", "2g", 0, 0.5, 0.8545]], "relaxed_in": "r²SCAN", "starting_structure": "a calculated one from the Alexandria database"}, "values": {"unscreened_plasma_energy_of_free_electrons_eV": 5.07, "least_unscreened_plasma_energy_over_polarisations_eV": 3.68, "polarisation_of_plasmon_and_onset": "across c", "lowest_plasmon_eV": 12.63, "interband_onset_eV": null, "reflectance_percent": {"450 nm": 57, "550 nm": 73, "633 nm": 77, "650 nm": 78}, "permittivity_at_633_nm": {"ε1": -13, "ε2": 8.2}, "dip_in_reflectance": {"wavelength_nm": 390, "reflectance_percent": 32}, "interband_ε2": {"0.5 eV": 76, "0.75 eV": 42, "1 eV": 36, "1.25 eV": 22, "1.5 eV": 16, "2 eV": 7.6, "3 eV": 3.8, "5 eV": 4.3}, "plasmonic_quality_−ε1/ε2_at_633_nm": 1.6, "colour_CIELAB": {"L*": 88, "a*": -3, "b*": 13, "C*": 14}, "sunlight_absorbed_by_an_opaque_piece_percent": 26, "daylight_through_a_10_nm_film_percent": 45, "width_of_hyperbolic_range_eV": 0.0, "absorption_of_a_small_sphere_in_water_um2_per_um3": {"400 to 700 nm": 39, "700 to 1350 nm": 3.3}, "mean_interband_ε2_from_800_to_2500_nm": 34}, "ground_state": {"method": "r²SCAN", "program": "dft", "energy_above_hull_meV_per_atom": 108, "magnetic_order": "none"}, "notes_on_the_results": {"notes": ["The free electrons' plasma energy is 5.07 eV (5.6 across c and 3.7 along c). The plasmon is given for light polarised across c, where the crystal conducts best. That polarisation's ε₁ first rises through zero at 6.44 eV, but with an ε₂ of 2.8 that is too damped to count as a plasmon. With such a loss a zero counts only if its width is under a fifth of its energy, and this one's width is 3.38 eV. The lowest zero that is sharp, or has little loss, is the plasmon at 12.63 eV. By axis, the lowest plasmons are: none under 8 eV (a zero at 6.44 eV is too damped) across c and 3.04 eV along c.", "Up to 8 eV, the mean ε₂ of the transitions between bands has a local peak of 6.5 at 3.5 eV. For light polarised across c, the ε₂ of the transitions between bands is already over 1 at 0.3 eV, the lowest energy that is looked at, so no onset is given. A clear window, in which it stays under 1 just above the plasmon, is looked for only where the plasmon lies under 5 eV.", "At 633 nm, depending on the polarisation, it reflects 76% across c and 79% along c, a contrast of 3 points.", "Between 0.5 and 5 eV, a small sphere of it in water absorbs with its most prominent peak at 2.80 eV, where its cross-section for each volume is 79 μm² per μm³ and ε is −3.2 + 2.7i for the polarisation that absorbs most. By 5 eV that cross-section has risen further, to 106. The sphere's plasmon needs ε₁ near −3.5 and a small ε₂.", "From 3.04 eV to 3.81 eV, ε₁ is negative for one polarisation and positive for another, and that is the widest of several such stretches. But to count as hyperbolic it has to be larger in size than ε₂ in both, and no such range is 0.05 eV wide. Within that stretch it comes nearest at 3.13 eV, where ε is −1.5 + 4.6i across c and 1.3 + 3.8i along c."]}, "run_times": {"this_property": ["r²SCAN single point with independent-particle optics (10 atoms, 294 k-points, 147-point k-mesh for the optics, 138 bands, k·p interpolation between the k-points): 76 s on 4 vCPUs (AMD EPYC)."]}}